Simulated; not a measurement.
{"formula": "BaTaSe3", "space_group": "P6_3/mmc", "property": "plasma frequency and Fermi velocity", "method": {"name": "r²SCAN+rVV10", "program": "The DFT code and BoltzTraP2 26.3.1", "known_error": "In our tests on 28 metals, its plasma frequencies missed the measured ones by 13% in the median and were mostly too high, most of all in the magnets Fe and FeSn, at 1.7 and 2.6 times the measured."}, "notes": ["BoltzTraP2 interpolated the bands from 444 irreducible k-points. The sums over the Fermi surface are at 300 K, without spin–orbit coupling. The plasma frequency is Drude's, unscreened. All electrons are taken to have one mean free path λ, which isn't calculated. Correlations that make electrons heavier are left out."], "structure": {"cell": {"a": 7.178, "c": 5.85}, "sites": [["Ba", "2c", "1/3", "2/3", 0.25], ["Ta", "2a", 0, 0, 0], ["Se", "6h", 0.8265, 0.653, 0.25]], "relaxed_in": "r²SCAN+rVV10", "starting_structure": "a calculated one from the Materials Project"}, "values": {"plasma_frequency_eV": 2.36, "rms_fermi_velocity_1e5_m_per_s": 4.74, "resistivity_times_mean_free_path_1e-16_ohm_m2": 47.4, "lowest_plasma_frequency_eV": 1.61, "highest_plasma_frequency_eV": 3.4, "resistivity_times_mean_free_path_along_best_axis_1e-16_ohm_m2": 27.5, "resistivity_times_mean_free_path_along_worst_axis_1e-16_ohm_m2": 73.9}, "ground_state": {"method": "r²SCAN+rVV10", "program": "dft", "energy_above_hull_meV_per_atom": 0, "magnetic_order": "none"}, "notes_on_the_results": {"notes": ["The plasma frequency is 1.61 eV in the ab plane and 3.40 along c, with a root mean square of 2.36.", "The resistivity times λ is 73.9 × 10⁻¹⁶ Ω m² in the ab plane and 27.5 along c, with a harmonic mean of 47.4."]}, "run_times": {"this_property": ["r²SCAN+rVV10 single point with band energies, 7 runs (10 atoms, 252 k-points): from 7 s (bands at 40 k-points) to 17 s (bands at 320 k-points) on 16 vCPUs (AMD EPYC), summing to 87 s.", "BoltzTraP2, band interpolation and Boltzmann transport, 4 runs (10 atoms, 6 bands): from 3 s (72 irreducible k-points) to 6 s (444 irreducible k-points) on 4 vCPUs (AMD EPYC), summing to 17 s.", "Together these used 24 vCPU-minutes."]}}